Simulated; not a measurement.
{"molecule": "Ge(SiMe3)Cl3", "what": "The cross section and rate for the ionisation of trichloro(trimethylsilyl)germane by electrons, with its polarisability, in the gas", "formula": "C3H9Cl3GeSi", "ligands": {"SiMe3": "trimethylsilyl"}, "about": "Each species is calculated as one molecule in vacuum, in its lowest form found. Molecules are chosen to fill series, and some have never been made.", "series": ["The ions of M(SiMe3)Cl3, in the gas", "The ions of GeCl3X, in the gas", "The ions of Ge(SiMe3)X3, in the gas"], "method": {"structure": "The lowest form found of the neutral, a singlet, from starts that the learned potential OrbMol-v2 proposed. It was relaxed in ωB97X-D3(BJ), in PySCF.", "cross_section": "The binary-encounter-Bethe (BEB) model of Kim and Rudd (Phys. Rev. A 50, 3954), a formula with no fitted constant, on the binding and kinetic energies of Hartree–Fock orbitals from PySCF 2.15.1. Those are in def2-TZVP. The level with the largest share (94%) of the orbital that ωB97X-D3(BJ)'s ion lacks is moved to ωB97M-V's vertical ionisation energy, as is any that lies above that, and the others keep Hartree–Fock's energies, which are often too deep. The rates depend strongly on those levels, so they're rougher than the peak. It's the total over all the ions that a collision gives, but leaves out excitation followed by autoionisation. Orbitals of like energies are listed together. Atoms beyond Ne have that basis uncontracted, and SBKJC core potentials, after Huo and Kim (Chem. Phys. Lett. 319, 576). Ionisation from those cores is left out.", "on_G₀W₀'s_levels": "The same sum, on ωB97X-D3(BJ)'s orbitals in that basis, with their binding energies from PySCF's G₀W₀ (density-fitted, by analytic continuation), and with no level moved. Each estimates a band of the photoelectron spectrum, without spin–orbit coupling, though beyond about 20 eV a real band often breaks up into satellites. Levels that DFT puts deeper than 40 eV only keep DFT's energies, and are marked so. A level's make-up is Löwdin's, in the free atoms' orbitals.", "dipole_and_polarisability": "ωB97M-V without its VV10 term, in PySCF, with all electrons in x2c-TZVPPall and diffuse functions. The polarisability is the electronic part alone, from the dipole in small static fields."}, "checks_against_measurements": ["On 13 measured peak cross sections of main-group molecules (etchants, CO2 and halides of Si, Ga, Ge and Sn), BEB on Hartree–Fock's levels is off by a mean of 1.54 Å² (20.6%), and it misses the limits that were set beforehand (20% in values, 50% in their differences, and 85% of those with the right sign). Its mean signed error is -9.8%, and its largest is 3.71 Å². Its differences between related molecules are 38% off, and 10 of the 11 that are clearly not zero have the right sign. On those 13, BEB on G₀W₀'s levels is off by 22.7%, and misses the limits too. On 7 more (alcohols, oxides of nitrogen and C2H2), which are too few to judge, the two are off by 12.5% and 20.6%, or 16.1% and 19.5% with a rough value for SiMe4.", "The rates, and the cross sections away from the peak, aren't checked.", "On 240 measured photoelectron bands up to 20 eV, of 50 small closed-shell molecules with no metal (matched in order), G₀W₀ is off by a mean of 0.24 eV (1.6%) and at most 1.0 eV, which passes the limit of 3% that was set beforehand. On 58 measured first bands of closed shells, many with heavy atoms, G₀W₀ is off by a mean of 0.15 eV (1.3%) and at most 0.5 eV, which passes the limit of 3% that was set beforehand. Radicals' aren't checked.", "On 16 measured polarisabilities (of hydrides, halides, three metallocenes and OsO4), ωB97M-V is off by a mean of 0.31 Å³ (3.6%), which passes the limit of 6% that was set beforehand, as do its trends. It had no case like this one, so this counts as unchecked."], "vertical_ionisation_energy_eV": {"ωB97M-V": 9.9, "PBE0-D3(BJ)": 9.66, "r²SCAN-D4": 9.48, "B2GP-PLYP-D3(BJ)": 9.86}, "Hartree–Fock_orbitals_[binding_eV,kinetic_eV,electrons]": [[10.7, 22.5, 2, "moved to the ionisation energy"], [12.3, 24.3, 6], [12.6, 28.1, 4], [13.0, 22.6, 4], [13.8, 20.7, 2], [14.6, 21.4, 4], [15.1, 26.8, 2], [15.5, 25.2, 4], [16.1, 23.4, 6], [17.4, 19.8, 2], [19.8, 14.8, 2], [25.8, 33.1, 4], [27.1, 27.9, 2], [29.3, 14.7, 4], [30.4, 12.4, 2], [305.5, 435.9, 6]], "BEB_cross_section_Å²": {"10 eV": 0.0163, "12 eV": 0.353, "15 eV": 2.42, "20 eV": 8.02, "30 eV": 15.9, "50 eV": 22.2, "70 eV": 23.3, "100 eV": 22.4, "200 eV": 17.3, "500 eV": 9.9, "1000 eV": 5.94}, "its_peak": {"eV": 70, "Å²": 23.3}, "BEB_rate_coefficient_for_Maxwellian_electrons_m³_per_s": {"kT = 2 eV": {"value": 3.7e-16, "with_the_methods'_highest_and_lowest_ionisation_energies": [3.7e-16, 4.2e-16]}, "kT = 3 eV": {"value": 3.6e-15, "with_the_methods'_highest_and_lowest_ionisation_energies": [3.6e-15, 3.9e-15]}, "kT = 5 eV": {"value": 2.7e-14, "with_the_methods'_highest_and_lowest_ionisation_energies": [2.7e-14, 2.8e-14]}, "kT = 10 eV": {"value": 1.6e-13, "with_the_methods'_highest_and_lowest_ionisation_energies": [1.6e-13, 1.6e-13]}}, "on_G₀W₀'s_levels": {"G₀W₀_levels_[binding_eV,kinetic_eV,electrons,make-up]": [[10.2, 23.2, 2, "47% Cl 3p"], [11.5, 24.5, 6, "99% Cl 3p"], [11.8, 28.6, 4, "64% C 2p"], [12.1, 22.8, 4, "95% Cl 3p"], [12.8, 20.8, 2, "64% Cl 3p"], [13.7, 21.8, 4, "70% Cl 3p"], [14.2, 27.5, 2, "59% C 2p, 39% H 1s"], [14.6, 25.4, 4, "55% C 2p, 34% H 1s"], [15.1, 23.5, 6, "56% C 2p, 31% H 1s"], [16.1, 20.0, 2, "40% C 2p"], [18.0, 15.2, 2, "30% Ge 4s, 25% Cl 3p"], [22.7, 33.9, 4, "52% C 2s, 36% H 1s"], [23.7, 27.8, 2, "48% C 2s, 31% H 1s"], [24.5, 14.8, 4, "87% Cl 3s"], [25.7, 12.1, 2, "75% Cl 3s"], [279.6, 435.5, 6, "99% C 1s", "DFT's"]], "BEB_cross_section_Å²": {"12 eV": 0.482, "15 eV": 3.55, "20 eV": 10.1, "30 eV": 18.9, "50 eV": 25.4, "70 eV": 26.3, "100 eV": 25.0, "200 eV": 19.1, "500 eV": 10.8, "1000 eV": 6.48}, "its_peak": {"eV": 67, "Å²": 26.3}, "BEB_rate_coefficient_for_Maxwellian_electrons_m³_per_s": {"kT = 2 eV": 5e-16, "kT = 3 eV": 4.8e-15, "kT = 5 eV": 3.5e-14, "kT = 10 eV": 1.9e-13}, "agreement": "Its first level, at 10.19 eV, is 3% above ωB97M-V's vertical ionisation energy. Its peak is 13% above that on Hartree–Fock's levels, and its rate at kT = 3 eV is 33% above theirs."}, "in_ωB97M-V": {"dipole_moment_D": 4.78, "mean_polarisability_Å³": 20.5}, "atoms_in_ωB97X-D3(BJ)_Å": "Ge 0.000 0.000 0.000; C 3.027 -0.581 1.411; Si 2.267 -0.622 -0.291; C 2.996 0.649 -1.443; C 2.230 -2.334 -1.028; H 4.092 -0.861 1.363; H 2.517 -1.284 2.087; H 2.957 0.427 1.849; H 4.060 0.430 -1.633; H 2.927 1.659 -1.010; H 2.469 0.652 -2.410; H 1.720 -3.041 -0.356; H 1.701 -2.335 -1.993; H 3.255 -2.701 -1.198; Cl -1.094 0.024 -1.847; Cl -0.225 1.961 0.845; Cl -1.072 -1.329 1.302", "run_times": ["ωB97X-D3(BJ) relaxations of a neutral species, with its vibrations, and its single points in four functionals and with spin–orbit coupling, and its ions at that structure, its Hartree–Fock orbitals and its dipole in small fields, in PySCF (17 atoms): 1,232 s on 8 vCPUs (AMD EPYC).", "ωB97X-D3(BJ) single points of a neutral and its cation, with the neutral's Hartree–Fock orbitals and G0W0 levels, in PySCF (17 atoms): 290 s on 8 vCPUs (Intel Xeon)."]}